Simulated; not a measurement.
{"property": "charge levels of a point defect", "host": "rock-salt MgO", "formula": "MgO", "space_group": "Fm-3m", "defect": "Al on a site of Mg", "symbol": "Al_Mg", "method": "The defects' values and the gaps are calculated by DFT, and not measured. The main ones are the hybrid HSE06's, with PBE0's and r²SCAN's beside them where those were obtained. The program is the DFT code, a plane-wave PAW code, at 420 eV, with one mean-value k-point in each supercell. In every functional the cell is held at r²SCAN's lattice, and the host's sites and the distances between them are r²SCAN's. At each charge r²SCAN relaxed many starts in the small cell (sites, bonds made or broken, spins and random moves), and the best of those in the main cell. HSE06 then relaxed the best few at the charges that might be stable, with further starts where a carrier might settle on one atom. PBE0, whose gap is wider, relaxed HSE06's lowest states again. Charged cells have Kumagai and Oba's correction (Phys. Rev. B 89, 195205), by our own code, with the static permittivity. Band edges are the perfect crystal's in the same functional, a hybrid's from a coarse mesh plus r²SCAN's change to a fine one, and they aren't shifted to the measured gap. As a check of the size, r²SCAN's lowest structures were relaxed again in the large cell. There is no spin–orbit coupling, dispersion term or vibrational energy. Each run's spin is collinear and fixed. Open shells with no net spin were tried only on dangling bonds in a covalent crystal, or where some moments had turned over by themselves. Holes on separate anions were mostly tried only with parallel spins, so their net spin is undecided.", "known_error": "Against 60 measured levels of pairs, most of them in Si and none a deep one in an oxide, this method's HSE06 missed by 0.09 eV on average and by at most 0.42, so close levels or spins may be in the wrong order, and 14 of the 60 came out metastable or at or beyond a band's edge. Against 18 measured binding energies HSE06 missed by 0.21 eV on average and by at most 0.74, nearly always binding too strongly. Other functionals' values weren't checked against measurements. Levels in wide-gap oxides and nitrides are probably less sure, since they move with the share of exact exchange. The large cell moved about 95% of r²SCAN's levels and bindings by 0.09 eV or less, though it tends to move a layered host's further. Searching 61 defects again, with three times the random moves, found a lower state in HSE06 for 5 of them, by 0.2 to 0.5 eV, and at 7 of 183 stable charges.", "definitions": "Each charge has the lowest sites, shape and spin that were found for it, so a level may join states on unlike sites. Levels are thermodynamic. Stable charges, structures and unlabelled values are HSE06's. A level at or just beyond an edge is of a localised state, and may lie inside the real gap, above all where HSE06's is too narrow. Another functional's values are for the same charges, from its own valence band, and may lie outside its own gap. They're left out where no such state was obtained in it, or its lowest isn't counted. A state isn't counted if a carrier has over 30% of its weight spread on the far half of the atoms, so shallow, hydrogen-like levels are missing, and such a donor or acceptor shows as charged across the gap. Nor is one in which the host breaks down at an extreme charge, by joining its anions with more holes than the parts bring or by further atoms leaving their sites, though most that have a milder charge's shape do count, as do most pairs with v_O at +2. Such states weren't searched in full. A state's energy is its cell's less the perfect cell's, with its electrons exchanged at the valence band's top and no reservoir for its atoms. Its nearest atoms are in Å from its middle. An atom's moment is the spin in its share of the cell, which can be a neighbour's dangling bond's. A small v is a vacancy.", "notes_with_values_in_HSE06_unless_they_name_another_method": [], "band_gap_eV": {"HSE06": 6.54, "PBE0": 7.28, "r2SCAN": 5.68}, "stable_charges_in_HSE06": [1], "charge_transition_levels": [], "states": [{"method": "HSE06", "charge": 1, "stable_for_fermi_levels_eV": [0.0, 6.54], "net_spin_μB": 0, "structure": "One Al lies on a 6-fold site of Mg, with 6 O at 1.97 Å.", "energy_eV": {"HSE06": 1382.468}, "of_which_Kumagai_Oba_correction_eV": 0.16, "nearest_atoms": ["Al 0.00 0.00 0.00", "O 0.00 0.00 -1.97", "O 1.97 0.00 0.00", "O -1.97 0.00 0.00", "O 0.00 -1.97 0.00", "O 0.00 1.97 0.00", "O 0.00 0.00 1.97"]}], "search": {"charges_tried": [-1, 0, 1], "r2SCAN_relaxations_in_the_small_cell": 137, "r2SCAN_relaxations_in_the_main_cell": 4, "HSE06_relaxations": 1}, "host_crystal": {"lattice": "relaxed in r²SCAN", "primitive_cell_Å": ["2.1022 -2.1022 0.0000", "-2.1022 0.0000 -2.1022", "2.1022 2.1022 0.0000"], "atoms_Å": ["Mg 0.0000 0.0000 0.0000", "O 2.1022 0.0000 0.0000"], "static_permittivity_in_r2SCAN_xx_yy_zz": [9.8, 9.8, 9.8], "supercells": {"small": {"atoms": 78, "nearest_image_Å": 9.9}, "main": {"atoms": 160, "nearest_image_Å": 12.6, "matrix": [[1, 4, 5], [-1, -2, 3], [3, -2, -1]], "k_point": [0.23, -0.23, -0.25]}, "large": {"atoms": 350, "nearest_image_Å": 16}}}, "run_times": ["search of many r²SCAN relaxations, four at a time, in the small cell, 3 runs (78 atoms): 496 to 663 s each on 16 vCPUs (AMD EPYC).", "r²SCAN relaxation, in the main cell, 5 runs: 43 to 98 s each on 8 vCPUs (AMD EPYC).", "HSE06 band edges, in the primitive cell (2 atoms): 10 s on 32 vCPUs (AMD EPYC).", "r²SCAN band edges, in the primitive cell, 2 runs (2 atoms): 6 to 21 s each on 32 vCPUs (AMD EPYC).", "HSE06 relaxation, in the main cell, 2 runs: 5 to 6 s each on one H100.", "r²SCAN relaxation, in the large cell, 2 runs: 5 to 6 s each on one H100.", "PBE0 relaxation, in the main cell, 2 runs: 5 s each on one H100.", "PBE0 band edges, in the primitive cell (2 atoms): 7 s on 32 vCPUs (AMD EPYC)."]}